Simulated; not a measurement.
{"material": "A monolayer of SnSe, of SnS's type, at +1% biaxial strain", "series": ["A monolayer of SnSe: the biaxial strain changes"], "method": "Plane-wave PAW DFT in VASP, with static nuclei and a dipole correction, for a free-standing layer. It's relaxed in r²SCAN+rVV10 at 500 eV and 10×10 k-points, and everything is relaxed again in each of r²SCAN, PBEsol and LDA. In PBEsol and LDA, in which some of its forms have small gaps, the energies of its path and forms are instead from single points on those structures, with 20×20 k-points. The strain is from each method's own relaxed lattice (positive is tensile), and is held. No larger cell was tried, so an antipolar or other form could lie lower. HSE06 gives single points on the r²SCAN+rVV10 structures, at 350 eV and 8×8 k-points. Levels are generalised Kohn–Sham ones, on the mesh and the lines of symmetry, or for HSE06 on its mesh and at the main method's edges and valleys. Spin–orbit coupling is left out unless it's named, and starts with spin were tried in r²SCAN+rVV10. The layer's type of structure is assumed, and it may never have been made in that form. The polar form is tested by shaking it and relaxing it again without symmetry, in one cell. A reversal is the same in every cell, on the polar form's lattice. Its path is a climbing-image elastic band without symmetry, by way of the lowest of several forms that lie midway between the polarities. Any other of those that lies under that band's top gets a band too, and the lowest top, to within 1%, is the barrier. It's tested for a lower way beside it, by its curvatures or, if it's a midway form, by a shake. HSE06's barrier is only the highest of its energies at the summits and wells of r²SCAN+rVV10's path, and not its own saddle's. Real layers switch by nuclei and moving walls, so the barrier gives no coercive field or Curie temperature. The FFT grids are set by hand, so that compared runs share them, and VASP warns wherever one is under its accurate size.", "definitions": "The layer has two puckered planes, in a rectangular cell of 4 atoms. Its polar shift is the metals' along x (armchair), against the chalcogens that they face across the layer. The polarisation is the dipole per area, from Berry phases on the straight way from no shift, and the effective charge is a metal's share of that dipole over the shift. The barrier is the top of the path over the polar form, with that form's lattice held.", "known_errors": ["Against measurements, r²SCAN+rVV10's mean absolute error, as a share of their mean, is 0.4% for lattice constants (16 values; 8% in changes between like cases, with 15 of 16 the right way; mark met); 21% for polar displacements in the types of NbOI₂ and CuInP₂S₆ (8 values, mostly too low; 33% in changes between like cases, with 5 of 5 the right way; mark missed); 5% for the metals' pairing in NbOI₂'s type (3 values, mostly too high; 16% in changes between like cases, with 3 of 3 the right way; mark met); and it's right on whether one cell is polar, antipolar or centred for 17 of 17 compounds (mark met). The marks are our own, and were set beforehand. Nearly all those measurements are of bulk crystals, and some at room temperature. They don't include the lattices of SnS, SnSe, GeS or GeSe, on which the methods differ far more.", "Polarisations and barriers weren't checked against measurements. In an early sample of these monolayers, r²SCAN+rVV10's barriers differ from the RPA's by 4.6% (4 cases, mostly above, and 8% at worst). A barrier depends steeply on the lattice. Repeats with other shakes and four times the search found no lower form, and moved the relaxed barriers by up to 0.2 meV a cell in SnS, GeSe and In₂Se₃, and 2.5 meV (0.9%) in CuInP₂S₆.", "In an early sample, Quantum ESPRESSO differs from VASP by 0.1% (2 cases, mostly below, and 0.8% at worst) in the polarisation, and 3.0% (2 cases, and 47% at worst) in the barrier. Each such percentage is the sum of the differences' sizes over the sum of the values'. A later case can differ by more than the sample's worst.", "Band edges and gaps weren't checked against measurements. These methods' gaps, HSE06's included, are usually under a free layer's quasiparticle gap."], "verdict": {"r²SCAN+rVV10": "The polar form is a local minimum.", "r²SCAN": "The polar form is a local minimum.", "PBEsol": "The polar form is a local minimum.", "LDA": "The polar form is a local minimum.", "methods_agree_on_whether_it_has_a_stable_polar_form": "yes"}, "form_relaxed_from_a_polar_start": {"r²SCAN+rVV10": {"lattice_A": [4.526, 4.218], "thickness_A": 2.9, "polar_shift_A": 0.4}, "r²SCAN": {"lattice_A": [4.655, 4.2], "thickness_A": 2.9, "polar_shift_A": 0.478}, "PBEsol": {"lattice_A": [4.279, 4.28], "thickness_A": 2.69, "polar_shift_A": 0.125}, "LDA": {"lattice_A": [4.239, 4.24], "thickness_A": 2.69, "polar_shift_A": 0.115}, "r²SCAN+rVV10_bonds_A": ["Sn: 1 Se at 2.69, 2 Se at 2.82, 2 Se at 3.41"], "tension_along_x_and_y_N_per_m": {"r²SCAN+rVV10": [0.35, 0.57], "r²SCAN": [0.31, 0.53], "PBEsol": [0.56, 0.72], "LDA": [0.65, 0.78]}, "polarisation_pC_per_m": {"r²SCAN+rVV10": 316.0, "r²SCAN": 353.0, "PBEsol": 118.0, "LDA": 114.0, "HSE06": 313.0}, "effective_charge_e": {"r²SCAN+rVV10": 4.7, "r²SCAN": 4.5, "PBEsol": 5.4, "LDA": 5.5, "HSE06": 4.7}, "gap_eV": {"r²SCAN+rVV10": 1.497, "r²SCAN": 1.605, "PBEsol": 0.736, "PBEsol with spin–orbit coupling": 0.697, "LDA": 0.684, "HSE06": 1.741}, "valence_and_conduction_edges_against_the_vacuum_above_eV": {"r²SCAN+rVV10": [-4.748, -3.25], "r²SCAN": [-4.841, -3.236], "PBEsol": [-4.304, -3.568], "PBEsol with spin–orbit coupling": [-4.296, -3.599], "LDA": [-4.425, -3.741], "HSE06": [-4.86, -3.12]}, "their_places": {"r²SCAN+rVV10": ["0.78 of the way from Γ to X", "0.80 of the way from Γ to Y"], "PBEsol with spin–orbit coupling": ["0.80 of the way from Γ to X", "0.84 of the way from Γ to X"], "HSE06": ["0.78 of the way from Γ to X", "0.80 of the way from Γ to Y"]}}, "other_forms'_energies_on_that_lattice_meV_per_cell": {"with no polar shift": {"r²SCAN+rVV10": 102.91, "r²SCAN": 187.21, "PBEsol": 1.02, "LDA": 0.71, "HSE06": 91.66}, "with the shift turned along y": {"r²SCAN+rVV10": 86.45, "r²SCAN": 163.6, "PBEsol": "relaxes to the polar form", "LDA": "relaxes to the polar form"}, "with the cell's two metals shifted opposite ways": {"r²SCAN+rVV10": 72.7, "r²SCAN": 93.55, "PBEsol": "relaxes to no shift", "LDA": "relaxes to no shift"}, "relaxed from a start with the two planes slid opposite ways, and the metals close together between the chalcogens": {"r²SCAN+rVV10": 212.13, "r²SCAN": 165.35, "PBEsol": 320.47, "LDA": 338.2}}, "reversal_with_the_lattice_held": {"barrier_meV_per_cell": {"r²SCAN+rVV10": 81.72, "r²SCAN": 131.94, "PBEsol": 0.27, "LDA": 0.22, "HSE06": 72.22}, "methods_agree_that_the_top_is_above_the_polar_form": "yes", "route": {"r²SCAN+rVV10": "By the form with the cell's two metals shifted opposite ways, with a top on each side of that.", "r²SCAN": "By the form with the cell's two metals shifted opposite ways, with a top on each side of that.", "PBEsol": "By the form with the shift turned along y, which is its top to within 0.5 meV.", "LDA": "By the form with the shift turned along y, which is its top to within 0.5 meV."}, "r²SCAN+rVV10_path": {"note": "The second half is the first one's image.", "distance_over_all_atoms_A": [0.0, 0.14, 0.27, 0.45, 0.56, 0.66], "energy_meV_per_cell": [0.0, 18.0, 55.2, 81.7, 76.6, 72.7], "polar_shift_A": [0.4, 0.33, 0.23, 0.09, 0.03, 0.0], "bonds_at_the_top_A": ["Sn: 1 Se at 2.67, 1 Se at 2.92, 2 Se at 3.10, 1 Se at 3.27", "Sn: 1 Se at 2.68, 1 Se at 2.86, 1 Se at 2.90, 1 Se at 3.31, 1 Se at 3.35"], "largest_force_left_at_the_top_eV_per_A": 0.014}}, "r²SCAN+rVV10_structure_relaxed_from_a_polar_start": {"cell_A": [[4.5261, 0.0, 0.0], [0.0, 4.2175, 0.0], [0.0, 0.0, 17.0]], "fractional_positions": {"Sn": "0.0896 0.0000 0.5853; 0.5896 0.5000 0.4147", "Se": "0.5012 0.5000 0.5714; 0.0012 0.0000 0.4286"}}, "run_times": ["r²SCAN+rVV10 relaxation in VASP, 9 runs (4 atoms): 336 to 882 s each on 16 vCPUs (AMD EPYC, Intel Xeon).", "r²SCAN+rVV10 single point and bands in VASP (4 atoms): 76 s on 32 vCPUs (Intel Xeon).", "r²SCAN+rVV10 elastic band in VASP, 2 runs (4 atoms): 1,278 to 1,838 s each on 32 vCPUs (AMD EPYC).", "r²SCAN+rVV10 Berry phases in VASP (4 atoms): 386 s on 32 vCPUs (AMD EPYC).", "r²SCAN relaxation in VASP, 8 runs (4 atoms): 161 to 564 s each on 16 vCPUs (AMD EPYC, Intel Xeon).", "r²SCAN single point and bands in VASP (4 atoms): 109 s on 32 vCPUs (AMD EPYC).", "r²SCAN elastic band in VASP, 2 runs (4 atoms): 1,018 to 1,879 s each on 32 vCPUs (AMD EPYC).", "r²SCAN Berry phases in VASP (4 atoms): 451 s on 32 vCPUs (Intel Xeon).", "PBEsol relaxation in VASP, 6 runs (4 atoms): 89 to 509 s each on 8 vCPUs (AMD EPYC, Intel Xeon).", "PBEsol single point and bands in VASP (4 atoms): 54 s on 16 vCPUs (Intel Xeon).", "PBEsol single point and bands with spin–orbit coupling in VASP (4 atoms): 141 s on 32 vCPUs (Intel Xeon).", "PBEsol relaxation in VASP, 2 runs (4 atoms): 281 to 337 s each on 16 vCPUs (AMD EPYC).", "PBEsol elastic band in VASP (4 atoms): 1,198 s on 32 vCPUs (AMD EPYC).", "PBEsol Berry phases in VASP (4 atoms): 212 s on 16 vCPUs (AMD EPYC).", "PBEsol single points in VASP, 5 runs (4 atoms): 66 to 102 s each on 16 vCPUs (AMD EPYC, Intel Xeon).", "PBEsol single points in VASP, 5 runs (4 atoms): 65 to 74 s each on 32 vCPUs (Intel Xeon).", "LDA relaxation in VASP, 6 runs (4 atoms): 125 to 498 s each on 8 vCPUs (AMD EPYC, Intel Xeon).", "LDA single point and bands in VASP (4 atoms): 81 s on 16 vCPUs (AMD EPYC).", "LDA relaxation in VASP, 2 runs (4 atoms): 154 to 230 s each on 16 vCPUs (AMD EPYC).", "LDA elastic band in VASP (4 atoms): 488 s on 32 vCPUs (Intel Xeon).", "LDA Berry phases in VASP (4 atoms): 207 s on 16 vCPUs (AMD EPYC).", "LDA single points in VASP, 5 runs (4 atoms): 64 to 111 s each on 16 vCPUs (AMD EPYC, Intel Xeon).", "LDA single points in VASP, 5 runs (4 atoms): 60 to 118 s each on 32 vCPUs (AMD EPYC, Intel Xeon).", "HSE06 single point in VASP, 4 runs (4 atoms): 573 to 1,034 s each on 32 vCPUs (AMD EPYC, Intel Xeon).", "r²SCAN+rVV10 single points with spin in VASP, 2 runs (4 atoms): 320 to 565 s each on 16 vCPUs (AMD EPYC).", "HSE06 Berry phases in VASP (4 atoms): 839 s on 16 vCPUs (Intel Xeon)."]}